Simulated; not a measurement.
{"step": "CH3CH2CH2* → CH3CH2CH* + H*", "face": "ε-TaN(10-11)", "about": "Part of a network of reactions for the thermal atomic layer deposition of TaN on itself. The slab was cut from the crystal at rev-vdW-DF2's lattice (a = 5.210, c = 2.913 Å), and is 9.2 Å thick, with its lowest 58% of atoms held and N outermost. In rev-vdW-DF2 it had the lowest surface energy of 12 endings with the film's own formula, of 4 low-index faces that aren't polar, each in its smallest cell. In rev-vdW-DF2's tests of this slab with Cl, CO and an adatom, a finer k-mesh than the energies' moved an energy of adsorption by up to 0.02 eV (0.7%), a wider cell (where the site was the same) by 0.006 eV (0.3%), and more held layers by 0.03 eV (1.1%), where the percentages are of those energies' mean size. Vibrations are taken on a rigid slab, so by the reduced mass the stretch of a bond to one of its N, other than H's, can be a quarter or more too low. The film is taken to be this form of the crystal, though it may grow in another, or be amorphous.", "method": "Plane-wave PAW DFT in our DFT code. rev-vdW-DF2 made the structures and vibrations, from starts that learned potentials proposed, and r²SCAN+rVV10, optB88-vdW and RPBE are single points on those structures. optB88-vdW is close kin to rev-vdW-DF2, so their agreement shows little, and RPBE has no dispersion, so it binds large fragments too weakly. A star marks what is adsorbed. Each fragment is alone in its cell on a clean face, where a film that grows is crowded and rough. Energies are electronic, with no zero-point energy unless they say so. The slab is Ta48N48, with its lowest 56 atoms held, in a cell of 1.12 nm² by 27.5 Å, with a dipole correction. Its k-mesh is 2×2 shifted for structures and 3×3 shifted for energies, which are extrapolated from a Gaussian smearing of 0.2 eV. Each energy had a search for lower electronic states. rev-vdW-DF2's also tested for a magnet, and the other methods have spin only where it found one. Wavenumbers are with the slab held still, so by the reduced mass the stretch of a bond to one of its atoms is too low, by up to about half where that atom is much the lighter. Reactants and products are each at their lowest found, and apart, from runs that aren't among those timed here. Atoms count as bonded within 1.22 times the sum of their covalent radii plus 0.1 Å, and hollows of different stacking aren't told apart.", "search": "The learned potential PET-MAD began 18 scans and 40 guesses with the bonds half made, and refined the lowest, which it also tried at 24 other places. Another learned potential climbed from 32 copies of the lowest tops. DFT tried 4 of the lowest paths, and a lower one may exist. Moves between sites and conformers are taken to be faster than the step. One calculator jumped between all these structures, which is the likely cause of any warning on its trajectory's energy.", "known_errors": ["Against 15 barriers of small molecules on Ru, Rh, Ir and NiAl, derived from measurements (three are those of functionals that match molecular beams, one of them RPBE), the mean absolute error was 0.41 eV (46% of the mean size) in rev-vdW-DF2, 0.50 (55%) in r²SCAN+rVV10, 0.35 (39%) in optB88-vdW and 0.16 (18%) in RPBE. On average rev-vdW-DF2 put the 7 from the gas 0.56 eV (77%) too low, the 5 splittings on the surface 0.29 eV (31%) too low and the 3 recombinations 0.28 eV (22%) too high. In rev-vdW-DF2, 29 differences between them of over 0.2 eV (0.87 on average) were 58% off, and 86% had the right sign. So rev-vdW-DF2 missed our pass mark (0.2 eV and 25%, with differences under 50% off and 85% right in sign). RPBE met it. Trends between faces are barely tested. No measured case had a halogen, a precursor or a large ligand, or was on Mo or a silicide.", "A random 162 steps were searched again on PET-MAD alone, about three times as hard and from another seed. In rev-vdW-DF2 its top was over 0.1 eV lower (about 14% of a typical barrier) in 24, and that much higher in 11. Only 10 of the lower ones were converged saddles that lead to the products, and those were at most 0.5 eV lower.", "As a test of the program alone, VASP made r²SCAN+rVV10 single points on the same structures for 1099 steps of smaller fragments without spin. Its barriers differed from our DFT code's by a mean 0.004 eV (0.6% of their mean size), and by at most 0.03."], "outcome": "The top is a saddle that was converged on DFT's forces, with a negative curvature along its mode. DFT relaxations from its two sides gave the structures before and after it. Those could stop at 0.05 eV/Å, so either may be a shelf and no true minimum.", "top_above_the_reactants_eV": {"rev-vdW-DF2": 0.82, "r²SCAN+rVV10": 0.87, "optB88-vdW": 0.82, "RPBE": 0.81, "range": "0.06 eV, 7% of their mean size (0.05 eV without RPBE)"}, "reaction_energy_eV": {"rev-vdW-DF2": -0.54, "r²SCAN+rVV10": -0.54, "optB88-vdW": -0.55, "RPBE": -0.51, "range": "0.04 eV, 7% of their mean size (0.01 eV without RPBE)", "signs": "agree"}, "rates": {"about": "By transition-state theory, at kT/h over the highest in free energy of the top and the two sides, with no tunnelling, diffusion or count of equivalent paths. Where two fragments meet, a constant is per site, and is to be multiplied by both coverages. The adsorbate's atoms vibrate harmonically on a rigid slab, with imaginary modes and those under 50 cm⁻¹ raised to that, which understates the entropy of what is loosely bound.", "°C": [200, 300, 400], "forward": {"rev-vdW-DF2_zero_point_change_to_the_top_eV": -0.17, "rev-vdW-DF2_prefactor_over_the_top_at_300_°C_per_s": "6.5e+12", "log10_rate_constant_per_s": {"rev-vdW-DF2": [5.8, 7.1, 8.0], "r²SCAN+rVV10": [5.2, 6.6, 7.6], "optB88-vdW": [5.7, 7.0, 7.9], "RPBE": [5.9, 7.2, 8.1], "range": [0.7, 0.6, 0.5], "range_without_RPBE": [0.6, 0.5, 0.4]}}, "backward": {"rev-vdW-DF2_zero_point_change_to_the_top_eV": -0.03, "rev-vdW-DF2_prefactor_over_the_top_at_300_°C_per_s": "7.2e+12", "log10_rate_constant_per_s": {"rev-vdW-DF2": [-1.3, 1.2, 2.9], "r²SCAN+rVV10": [-2.0, 0.6, 2.5], "optB88-vdW": [-1.6, 1.0, 2.8], "RPBE": [-0.9, 1.5, 3.2], "range": [1.1, 0.9, 0.7], "range_without_RPBE": [0.7, 0.6, 0.4]}}}, "in_rev-vdW-DF2": {"apart": {"CH3CH2CH2*": "C to 2 Ta; C to 1 Ta; H to 1 Ta", "CH3CH2CH*": "C to 3 Ta; C to 1 Ta; H to 1 Ta", "H*": "H to 2 Ta"}, "along_the_path": {"before": {"eV_against_the_top_on_the_structures_mesh": -0.81, "parting_C1–H3_Å": 1.1, "bonded": "C to 2 Ta; C to 1 Ta; H to 1 Ta"}, "top": {"eV_against_the_top_on_the_structures_mesh": 0.0, "parting_C1–H3_Å": 1.53, "bonded": "C to 2 Ta; H to 2 Ta; C to 1 Ta; H to 1 Ta"}, "after": {"eV_against_the_top_on_the_structures_mesh": -0.52, "parting_C1–H3_Å": 2.4, "bonded": "C to 2 Ta; H to 2 Ta; C to 1 Ta; H to 1 Ta"}}, "at_the_top": {"bonds_to_the_slab_Å": {"C1–Ta(s)": [2.3, 2.33], "H3–Ta(s)": [1.89, 2.18], "C4–Ta(s)": [2.62], "H6–Ta(s)": [2.13]}, "own_bonds_Å": {"C1–C4": 1.52, "C4–H6": 1.16, "C4–C7": 1.53}, "bader_charge_e": -0.79, "bader_charges_e": {"C1": -0.58, "C4": -0.01, "C7": 0.04}, "work_function_eV": {"clean": 4.28, "with_it": 3.87}, "d_band_centre_of_the_bonded_atoms_when_clean_eV": 0.94, "largest_move_of_a_slab_atom_Å": 0.15, "wavenumbers_cm-1": "1004i 73 86 189 206 240 272 396 525 737 816 881 973 1001 1022 1049 1154 1215 1288 1363 1438 1444 1481 1593 2398 2910 2942 2953 3015 3016", "structure_Å": "C1 0.00 0.00 0.99; H2 0.32 -0.85 1.61; H3 1.44 -0.04 0.48; C4 -0.25 1.23 1.85; H5 -1.34 1.43 1.89; H6 0.11 2.21 1.36; C7 0.40 1.20 3.23; H8 0.21 2.13 3.78; H9 -0.02 0.36 3.82; H10 1.48 1.05 3.15; Ta(s) -1.20 -0.98 -0.75; Ta(s) 0.93 1.51 -0.47; Ta(s) 2.26 -1.04 -1.27"}}, "run_times": ["a search for a fragment's poses with the learned potential PET-MAD (106 atoms): 480 s on 16 vCPUs (Intel Xeon).", "a search for a step's saddles with the learned potential PET-MAD (106 atoms): 1,135 s on 16 vCPUs (AMD EPYC).", "rev-vdW-DF2 search for a saddle and its ends in our DFT code, with the learned potential PET-MAD choosing the steps, 2 runs (106 atoms): 927 to 4,669 s each on 16 vCPUs (AMD EPYC, Intel Xeon).", "rev-vdW-DF2 relaxation of a slab in our DFT code (96 atoms): 72 s on 16 vCPUs (AMD EPYC).", "rev-vdW-DF2 single point on a slab in our DFT code, with a search for lower electronic states, 2 runs (96 atoms): 88 to 674 s each on 16 vCPUs (AMD EPYC, Intel Xeon).", "r²SCAN+rVV10 single point on a slab in our DFT code, with a search for lower electronic states, 2 runs (96 to 106 atoms): 280 to 579 s each on 16 vCPUs (AMD EPYC, Intel Xeon).", "optB88-vdW single point on a slab in our DFT code, with a search for lower electronic states, 2 runs (96 to 106 atoms): 127 to 226 s each on 16 vCPUs (AMD EPYC, Intel Xeon).", "RPBE single point on a slab in our DFT code, with a search for lower electronic states, 2 runs (96 to 106 atoms): 103 to 154 s each on 16 vCPUs (Intel Xeon).", "searches for saddles and their ends with a learned potential, and not DFT (106 atoms): 25 s on one shared H100.", "a run of our DFT code that needed more memory (106 atoms): 532 s on 16 vCPUs (AMD EPYC).", "rev-vdW-DF2 single point on a slab in our DFT code, with a search for lower electronic states (106 atoms): 394 s on 32 vCPUs (AMD EPYC).", "rev-vdW-DF2 force constants of an adsorbate by finite differences in our DFT code, 2 runs (106 atoms): 887 to 2,520 s each on 16 vCPUs (AMD EPYC, Intel Xeon)."]}